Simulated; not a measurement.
{"formula": "MgW4O12", "space_group": "P-42m", "property": "plasma frequency and Fermi velocity", "method": {"name": "r²SCAN+U (U = 3 eV on W)", "program": "The DFT code and BoltzTraP2 26.3.1", "known_error": "In our tests on 28 metals, its plasma frequencies missed the measured ones by 13% in the median and were mostly too high, most of all in the magnets Fe and FeSn, at 1.7 and 2.6 times the measured."}, "notes": ["BoltzTraP2 interpolated the bands from 140 irreducible k-points. The sums over the Fermi surface are at 300 K, without spin–orbit coupling. The plasma frequency is Drude's, unscreened. All electrons are taken to have one mean free path λ, which isn't calculated. Correlations that make electrons heavier are left out.", "These figures depend on the U, and this method can leave a real Mott insulator metallic.", "These are the figures of the magnetic order that is given, and can change much with that order.", "The remaining notes are on the crystal's structure and ground state.", "r²SCAN+U can choose the wrong magnetic order, or give one to a crystal that really has none."], "caution": "The crystal's structure or ground state is in some doubt; see the notes after the results.", "values": {"plasma_frequency_eV": 2.84, "rms_fermi_velocity_1e5_m_per_s": 5.41, "resistivity_times_mean_free_path_1e-16_ohm_m2": 34.3, "lowest_plasma_frequency_eV": 0.47, "highest_plasma_frequency_eV": 3.46, "resistivity_times_mean_free_path_along_best_axis_1e-16_ohm_m2": 23.1, "resistivity_times_mean_free_path_along_worst_axis_1e-16_ohm_m2": null}, "structure": {"cell": {"a": 5.284, "c": 7.645}, "sites": [["Mg", "1a", 0, 0, 0], ["W", "4m", 0, 0.5, 0.2533], ["O", "2e", 0.5, 0, 0], ["O", "2f", 0.5, 0, 0.5], ["O", "4n", 0.1837, 0.1837, 0.2289], ["O", "4n", 0.3026, 0.3026, 0.7479]], "relaxed_in": "r²SCAN+U (U = 3 eV on W)", "starting_structure": "a calculated one from the Materials Project"}, "ground_state": {"method": "r²SCAN+U", "program": "dft", "energy_above_hull_meV_per_atom": 113, "magnetic_order": "antiferromagnetic"}, "notes_on_the_results": {"notes": ["The plasma frequency is 3.46 eV in the ab plane and 0.47 along c, with a root mean square of 2.84. On their own k-mesh, these sums have 0.13 states per eV and atom at the Fermi level.", "The resistivity times λ is 23.1 × 10⁻¹⁶ Ω m² in the ab plane and 1100 along c, with a harmonic mean of 34.3. A product of over 999 isn't given as a value, since it is only rough, and the k-mesh's noise can make it far too low.", "The remaining notes are on the crystal's structure and ground state.", "The crystal's relaxation began in space group P-4 with 17 atoms in the primitive cell, and ended within 0.03 Å of the higher symmetry of space group P-42m.", "Another structure of this formula, one from the Materials Project in space group Pm, lies 34 meV per atom below the crystal.", "The ground state's Fermi level lies about 1.2 eV above a gap of about 1.3 eV, with 4 electrons between them for every 34 atoms.", "The crystal comes out as a metal with its U, which suits insulators: a U favours moments, and an order of charges or orbitals that would open a gap can be missed."]}, "run_times": {"this_property": ["r²SCAN+U single point with band energies, 5 runs (34 atoms, 196 k-points, spin-polarised): from 65 s (bands at 30 k-points) to 4.2 min (bands at 320 k-points) on 16 vCPUs (AMD EPYC), summing to 11 min.", "BoltzTraP2, band interpolation and Boltzmann transport, 3 runs (34 atoms, 16 bands): from 4 s (30 irreducible k-points) to 4 s (140 irreducible k-points) on 4 vCPUs (AMD EPYC), summing to 12 s.", "Together these used 3.1 vCPU-hours."]}}